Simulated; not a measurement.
{"title": "The resistivity that dilute F adds to Ta", "method": "Plane-wave PAW DFT in our DFT code, at 570 eV with a Fermi–Dirac smearing of 0.1 eV. In a small cell of 64 sites, r²SCAN relaxed each defect from one or more shaken starts with no symmetry, and the lowest end was searched for lower electronic and magnetic states in each functional but LAK, which is run without spin, and only where r²SCAN finds no moment. A moment that gains under 0.01 eV is dropped. That form, and up to two within 0.2 eV of it, were then relaxed with their symmetry held in a large cell of 216 sites at the crystal's own lattice, which chose between them. The resistivity is that of a lone defect in the infinite metal, to all orders in the large cell's self-consistent potential (on 3×3×3 k-points), and is averaged over its equivalent sites and orientations. One at.% is one defect for each 100 of the crystal's atoms. PBEsol, RPBE and LAK take the same structure, scaled to their own volume of the crystal. It's the cold, dilute limit, with no phonons, clusters or Kondo effect, and with no spin–orbit coupling unless that is named.", "our tests": "In our r²SCAN tests on about ten symmetric defects in six good metals, a denser mesh or a smearing of 0.04 eV changed the resistivity by at most 2%, and a cell of half the size by at most 4% (or 5% for one very weak scatterer). On 28 impurities' places, about twice as many fresh starts of the same kinds found nothing lower by more than about 0.01 eV, but other kinds of start often did. The functionals' spread is no bound on the error. Every guest between the sites also had a separate search, which began with it in a host atom's place. That found a lower form for about one in twelve, all in compounds, and their records give that form or tell of it. About half of all the guests between the sites also had a wider search in VASP, which led to a form lower than ours for about 4% of them, so some of the rest probably have one too. Where H, B, C, N, O, F, P, S, Cl or Ar stands for a host atom, it was also searched from farther off that site. That found a lower form or pair at about one site in five, as their records say. Other guests had that search only in a few roomy hosts. About 600 of the searched sites also had a wider search in VASP, which led to a still lower form or pair at about 4% of them, so some of the rest probably have one too.", "lab check": "This method passed its lab check on elemental metals. The main method differed from the measured residual resistivities of 67 solutes and vacancies, in 12 elemental metals, by 30% on average, where our limit for passing is 35%. The 6 vacancies were off by a factor of 1.6 on average (5 too high), and the 12 solutes in cobalt by a factor of 1.6 on average (11 too low). The worst was a magnetic solute, too low by a factor of 4.9 in r²SCAN, but within a quarter in three other functionals. The main method differed from 6 less certain values, among them Ru's only two, by a factor of 2.3 on average. We found no measurement for Rh, Ir or a compound.", "host": {"formula": "Ta", "structure": "bcc", "space group": "Im-3m (229)", "a, b and c in r²SCAN, Å": [3.305, 3.305, 3.305]}, "defects": [{"defect": "F between the sites", "the added resistivity in the dilute limit, in µΩ·cm per at.%, as a mean over directions": {"r²SCAN": 5.33, "PBEsol": 4.96, "RPBE": 5.31, "LAK": 6.12}, "the methods' range, as % of their mean": 21, "that resistivity from the small cell, in r²SCAN": {"relaxed": 5.46, "relaxed, with spin–orbit coupling": 5.61}, "the relaxed defect, in r²SCAN": {"nearest atoms' distances from it, Å (and those of their sites in the perfect crystal)": ["2 Ta at 2.07 (1.65)", "4 Ta at 2.40 (2.34)"], "largest move of a host atom, Å": 0.41, "swelling of the crystal at a fixed number of sites, Å³, from the stress": 10.3, "Bader charge, e": -0.88}, "search": {"starts": 4, "of which ended in this form": 4}}, {"defect": "F bound to a vacancy on the Ta site", "the added resistivity in the dilute limit, in µΩ·cm per at.%, as a mean over directions": {"r²SCAN": 6.9, "PBEsol": 6.38, "RPBE": 6.86, "LAK": 8.09}, "the methods' range, as % of their mean": 24, "that resistivity from the small cell, in r²SCAN": {"relaxed": 6.92, "with the host's atoms left on their sites": 6.15, "relaxed, with spin–orbit coupling": 7.06}, "the relaxed defect, in r²SCAN": {"nearest atoms' distances from it, Å (and those of their sites in the perfect crystal)": ["1 Ta at 2.22 (2.00)", "4 Ta at 2.34 (2.36)"], "largest move of a host atom, Å": 0.22, "distance from the site's middle, Å": 1.3, "swelling of the crystal at a fixed number of sites, Å³, from the stress": -3.2, "Bader charge, e": -0.85}, "search": {"starts": 4, "of which ended in this form": 4}}], "where it sits": {"about": "Each place's energy over the lowest one's, in eV, with any host atom that it replaces returned to the crystal. Vibrations are left out, and this doesn't say how much dissolves.", "between the sites": {"r²SCAN": 0.0, "PBEsol": 0.0, "RPBE": 0.0}, "bound to a vacancy on the Ta site": {"r²SCAN": 1.24, "PBEsol": 1.09, "RPBE": 0.95}}, "series": ["The resistivity of F between the sites in conductors for wiring", "The resistivity of foreign atoms between the sites of Ta", "The resistivity of F in place of an atom in conductors for wiring", "The resistivity of foreign atoms on the Ta site of Ta"], "structures, in r²SCAN": {"crystal": {"primitive vectors, Å": [[-1.6527, 1.6527, 1.6527], [1.6527, -1.6527, 1.6527], [1.6527, 1.6527, -1.6527]], "atoms, Å": ["Ta 0 0 0"], "supercell, in primitive vectors": [[6, 0, 0], [0, 6, 0], [0, 0, 6]]}, "F between the sites": {"place in the crystal, Å": [1.653, 1.653, 0.0], "nearest atoms, from there": ["F 0 0 0", "Ta 0 0 -2.066", "Ta 0 0 2.066", "Ta -1.697 -1.697 0", "Ta 1.697 -1.697 0", "Ta -1.697 1.697 0", "Ta 1.697 1.697 0", "Ta 0 -3.304 1.669", "Ta 3.304 0 -1.669", "Ta -3.304 0 -1.669", "Ta -3.304 0 1.669", "Ta 0 3.304 -1.669", "Ta 3.304 0 1.669", "Ta 0 3.304 1.669", "Ta 0 -3.304 -1.669", "Ta 1.688 1.688 -3.37", "Ta -1.688 1.688 -3.37", "Ta -1.688 -1.688 3.37", "Ta 1.688 -1.688 3.37", "Ta -1.688 1.688 3.37", "Ta 1.688 1.688 3.37", "Ta 1.688 -1.688 -3.37", "Ta -1.688 -1.688 -3.37"]}, "F bound to a vacancy on the Ta site": {"place in the crystal, Å": [0.0, 0.0, 0.0], "nearest atoms, from there": ["F 0 1.305 0", "Ta -1.572 -1.599 1.572", "Ta 1.572 -1.599 1.572", "Ta 1.572 -1.599 -1.572", "Ta -1.572 -1.599 -1.572", "Ta 1.638 1.617 -1.638", "Ta -1.638 1.617 -1.638", "Ta -1.638 1.617 1.638", "Ta 1.638 1.617 1.638", "Ta 3.374 -0.001 0", "Ta -3.374 -0.001 0", "Ta 0 -0.001 3.374", "Ta 0 -0.001 -3.374", "Ta 0 -3.406 0", "Ta 0 3.527 0", "Ta 0 -3.288 3.279", "Ta -3.283 -0.002 3.283", "Ta 3.283 -0.002 3.283", "Ta 0 -3.288 -3.279", "Ta 3.283 -0.002 -3.283", "Ta 3.279 -3.288 0", "Ta -3.283 -0.002 -3.283", "Ta -3.279 -3.288 0", "Ta 0 3.292 -3.286", "Ta 3.286 3.292 0", "Ta -3.286 3.292 0", "Ta 0 3.292 3.286"]}}, "run_times": ["r²SCAN relaxation of the perfect crystal in our DFT code (1 atoms): 8 s on 8 vCPUs (AMD EPYC).", "r²SCAN relaxations from several starts, without symmetry, in our DFT code, 2 runs (64 to 65 atoms): 2,906 to 3,271 s each on 16 vCPUs (Intel Xeon 6975P-C).", "r²SCAN search for lower electronic states in our DFT code, in which at least one calculation stopped for want of memory, 2 runs: 1,302 to 4,507 s each on 16 vCPUs (Intel Xeon, Intel Xeon 6975P-C).", "r²SCAN search for lower electronic states in our DFT code, 2 runs (64 to 65 atoms): 37 to 102 s each on one H100.", "PBEsol stresses of the perfect crystal, for its volume, in our DFT code (1 atoms): 8 s on 8 vCPUs (AMD EPYC).", "PBEsol search for lower electronic states in our DFT code, in which at least one calculation stopped for want of memory: 2,147 s on 16 vCPUs (Intel Xeon).", "PBEsol search for lower electronic states in our DFT code (65 atoms): 48 s on one H100.", "RPBE stresses of the perfect crystal, for its volume, in our DFT code (1 atoms): 8 s on 8 vCPUs (AMD EPYC).", "RPBE search for lower electronic states in our DFT code, in which at least one calculation stopped for want of memory: 1,104 s on 16 vCPUs (Intel Xeon 6975P-C).", "RPBE search for lower electronic states in our DFT code (65 atoms): 56 s on one H100.", "r²SCAN relaxation in our DFT code, in which at least one calculation stopped for want of memory, 2 runs: 233 to 344 s each on 16 vCPUs (Intel Xeon, Intel Xeon 6975P-C).", "r²SCAN relaxation in our DFT code, 2 runs (216 to 217 atoms): 27 to 49 s each on one H100.", "r²SCAN residual resistivity in our DFT code, in which at least one calculation stopped for want of memory, 2 runs: 186 to 737 s each on 16 vCPUs (Intel Xeon, Intel Xeon 6975P-C).", "r²SCAN residual resistivity in our DFT code, 2 runs (216 to 217 atoms): 47 to 50 s each on one H100.", "PBEsol residual resistivity in our DFT code, in which at least one calculation stopped for want of memory, 2 runs: 170 to 318 s each on 16 vCPUs (AMD EPYC 9R45, Intel Xeon 6975P-C).", "PBEsol residual resistivity in our DFT code, 2 runs (216 to 217 atoms): 34 to 43 s each on one H100.", "RPBE residual resistivity in our DFT code, in which at least one calculation stopped for want of memory, 2 runs: 265 to 622 s each on 16 vCPUs (Intel Xeon 6975P-C).", "RPBE residual resistivity in our DFT code, 2 runs (216 to 217 atoms): 35 to 36 s each on one H100.", "LAK stresses of the perfect crystal, for its volume, in our DFT code (1 atoms): 8 s on 8 vCPUs (AMD EPYC).", "LAK residual resistivity in our DFT code, in which at least one calculation stopped for want of memory, 2 runs: 256 to 422 s each on 16 vCPUs (AMD EPYC 9755, Intel Xeon 6975P-C).", "LAK residual resistivity in our DFT code, 2 runs (216 to 217 atoms): 47 to 55 s each on one H100.", "r²SCAN residual resistivity in our DFT code, 3 runs (64 to 65 atoms): 127 to 542 s each on 16 vCPUs (AMD EPYC, Intel Xeon).", "r²SCAN+SOC residual resistivity in our DFT code (65 atoms): 1,655 s on 16 vCPUs (Intel Xeon 6975P-C).", "r²SCAN single point on the perfect supercell in our DFT code, 2 runs (64 to 216 atoms): 75 to 133 s each on 16 vCPUs (AMD EPYC, Intel Xeon).", "PBEsol single point on the perfect supercell in our DFT code (216 atoms): 105 s on 16 vCPUs (AMD EPYC).", "RPBE single point on the perfect supercell in our DFT code (216 atoms): 124 s on 16 vCPUs (AMD EPYC).", "r²SCAN stresses of the perfect crystal, for its volume, in our DFT code (1 atoms): 9 s on 8 vCPUs (AMD EPYC).", "PBEsol search for lower electronic states in our DFT code (64 atoms): 706 s on 16 vCPUs (Intel Xeon 6975P-C).", "RPBE search for lower electronic states in our DFT code (64 atoms): 473 s on 16 vCPUs (AMD EPYC).", "r²SCAN+SOC residual resistivity in our DFT code, in which at least one calculation stopped for want of memory: 285 s on 16 vCPUs (Intel Xeon Platinum 8488C).", "r²SCAN+SOC residual resistivity in our DFT code (64 atoms): 51 s on one H100."]}